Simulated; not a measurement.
{"formula": "ZnCO3", "space_group": "Pnma", "property": "phonon spectrum", "method": {"name": "harmonic phonons by finite displacements in r²SCAN", "program": "The DFT code for the forces and phonopy 4.13 for the interpolation, with our own scripts for the force constants and sums", "known_error": "In our tests of r²SCAN on insulators without moments, the highest optical frequency at Γ, without any longitudinal shift, was typically 1.3% from the measured one (91 crystals) and the entropy at 298 K 1.2% (62), with nine in ten within about 6 and 4%, but one soft polar mode was 30% too low."}, "notes": ["The force constants are from frozen waves at 8 distinct wavevectors, on a superlattice that is at least 8 Å across.", "The LO–TO splitting is from Born charges and ε∞ found by perturbation theory with r²SCAN.", "The optical frequencies at Γ are without the shift of the longitudinal modes.", "On a superlattice under 10 Å across the displacements may be off by 5% or more, since it has few of the long waves on which they rest.", "The sums over the modes are given whether or not the crystal survives to each temperature, and leave out anharmonicity and thermal expansion.", "An instability between the calculated wavevectors could be missed, as could a weak one to a uniform strain.", "The Debye temperature is that of a Debye spectrum with the same mean frequency, and can lie far from the usual one, which rests on the sound waves.", "The dispersion's lines are in the reciprocal axes of the conventional cell, and run from Γ up to the wave that doubles the primitive cell. A point with * is interpolated, which is least sure for the lowest branches, and can make a real mode imaginary. At ζ = 0 the longitudinal modes have their shift for that direction. On a superlattice under 10 Å across, a low mode with * can be off by half or more, as one was in our test of HfVGe.", "Wavevectors q are in the reciprocal axes of the conventional cell.", "The remaining notes are on the crystal's structure and ground state.", "The gap in r²SCAN is typically 20 to 30% too narrow, by our tests."], "values": {"has_imaginary_modes": false, "highest_frequency_cm-1": 1584, "optical_frequencies_at_gamma_cm-1": [95, 101, 120, 120, 133, 151, 156, 161, 176, 176, 179, 183, 183, 187, 193, 204, 223, 228, 246, 246, 249, 265, 277, 283, 292, 294, 307, 332, 355, 359, 378, 381, 445, 674, 676, 678, 684, 707, 719, 722, 733, 866, 867, 872, 872, 1094, 1097, 1098, 1100, 1361, 1377, 1408, 1422, 1425, 1440, 1463, 1534], "highest_longitudinal_frequency_at_gamma_cm-1": 1584, "frequencies_at_zone_boundary_cm-1": {"q = (0, 1/2, 0)": [63, 63, 83, 83, 122, 122, 140, 140, 143, 143, 154, 154, 177, 177, 179, 179, 185, 185, 217, 217, 226, 226, 260, 260, 276, 276, 293, 293, 332, 332, 345, 345, 359, 359, 426, 426, 676, 676, 680, 680, 721, 721, 721, 721, 866, 866, 872, 872, 1097, 1097, 1098, 1098, 1381, 1381, 1437, 1437, 1440, 1440, 1541, 1541], "q = (1/2, 0, 0)": [78, 78, 85, 85, 113, 113, 131, 131, 154, 154, 165, 165, 178, 178, 194, 194, 213, 213, 223, 223, 234, 234, 248, 248, 277, 277, 283, 283, 299, 299, 346, 346, 381, 381, 411, 411, 673, 673, 681, 681, 711, 711, 729, 729, 871, 871, 880, 880, 1095, 1095, 1099, 1099, 1366, 1366, 1423, 1423, 1469, 1469, 1472, 1472], "q = (1/2, 0, 1/2)": [93, 93, 103, 103, 134, 134, 147, 147, 147, 147, 156, 156, 170, 170, 194, 194, 209, 209, 212, 212, 239, 239, 251, 251, 275, 275, 276, 276, 340, 340, 346, 346, 347, 347, 382, 382, 666, 666, 674, 674, 721, 721, 732, 732, 868, 868, 869, 869, 1096, 1096, 1097, 1097, 1406, 1406, 1429, 1429, 1468, 1468, 1523, 1523], "q = (0, 0, 1/2)": [96, 96, 126, 126, 131, 131, 141, 141, 141, 141, 159, 159, 179, 179, 191, 191, 210, 210, 223, 223, 229, 229, 243, 243, 251, 251, 271, 271, 302, 302, 353, 353, 376, 376, 394, 394, 666, 666, 673, 673, 721, 721, 732, 732, 866, 866, 873, 873, 1095, 1095, 1097, 1097, 1380, 1380, 1460, 1460, 1468, 1468, 1544, 1544], "q = (1/2, 1/2, 0)": [101, 101, 101, 101, 113, 113, 113, 113, 160, 160, 160, 160, 182, 182, 182, 182, 217, 217, 217, 217, 249, 249, 249, 249, 274, 274, 274, 274, 313, 313, 313, 313, 403, 403, 403, 403, 677, 677, 677, 677, 721, 721, 721, 721, 874, 874, 874, 874, 1097, 1097, 1097, 1097, 1414, 1414, 1414, 1414, 1465, 1465, 1465, 1465], "q = (1/2, 1/2, 1/2)": [102, 102, 102, 102, 130, 130, 130, 130, 161, 161, 161, 161, 189, 189, 189, 189, 221, 221, 221, 221, 246, 246, 246, 246, 253, 253, 253, 253, 340, 340, 340, 340, 373, 373, 373, 373, 668, 668, 668, 668, 729, 729, 729, 729, 868, 868, 868, 868, 1096, 1096, 1096, 1096, 1417, 1417, 1417, 1417, 1498, 1498, 1498, 1498], "q = (0, 1/2, 1/2)": [106, 106, 118, 118, 126, 126, 133, 133, 152, 152, 165, 165, 180, 180, 181, 181, 211, 211, 219, 219, 228, 228, 234, 234, 269, 269, 270, 270, 313, 313, 335, 335, 374, 374, 402, 402, 668, 668, 669, 669, 728, 728, 729, 729, 866, 866, 873, 873, 1095, 1095, 1097, 1097, 1384, 1384, 1440, 1440, 1508, 1508, 1520, 1520]}, "dispersion_cm-1": {"(ζ, 0, 0)": {"ζ = 0": [0, 0, 0, 95, 101, 120, 122, 133, 151, 156, 161, 176, 176, 179, 183, 187, 193, 204, 223, 228, 236, 246, 246, 265, 277, 283, 286, 292, 294, 307, 332, 359, 378, 381, 386, 445, 674, 676, 678, 684, 707, 719, 722, 733, 866, 872, 873, 886, 1094, 1097, 1098, 1100, 1361, 1377, 1408, 1422, 1425, 1440, 1500, 1534], "ζ = 1/4*": [42, 46, 84, 99, 102, 112, 115, 129, 150, 159, 166, 170, 175, 176, 197, 203, 207, 207, 208, 229, 230, 239, 241, 273, 275, 278, 283, 287, 296, 312, 322, 372, 378, 379, 384, 436, 673, 675, 679, 683, 708, 716, 725, 732, 868, 872, 875, 884, 1094, 1097, 1098, 1100, 1361, 1374, 1422, 1423, 1426, 1451, 1492, 1514], "ζ = 1/2": [78, 78, 85, 85, 113, 113, 131, 131, 154, 154, 165, 165, 178, 178, 194, 194, 213, 213, 223, 223, 234, 234, 248, 248, 277, 277, 283, 283, 299, 299, 346, 346, 381, 381, 411, 411, 673, 673, 681, 681, 711, 711, 729, 729, 871, 871, 880, 880, 1095, 1095, 1099, 1099, 1366, 1366, 1423, 1423, 1469, 1469, 1472, 1472]}, "(0, ζ, 0)": {"ζ = 0": [0, 0, 0, 96, 101, 120, 120, 136, 151, 156, 161, 176, 176, 183, 183, 187, 192, 193, 204, 223, 228, 246, 249, 265, 277, 283, 292, 294, 307, 332, 338, 355, 365, 378, 381, 445, 674, 676, 678, 684, 707, 719, 722, 735, 866, 867, 872, 873, 1094, 1097, 1098, 1100, 1361, 1408, 1422, 1425, 1440, 1463, 1534, 1545], "ζ = 1/4*": [33, 42, 76, 87, 106, 120, 121, 130, 151, 152, 167, 168, 175, 178, 181, 183, 190, 196, 203, 224, 228, 233, 252, 268, 268, 287, 289, 294, 319, 335, 337, 356, 360, 363, 403, 440, 674, 677, 677, 683, 711, 720, 722, 731, 866, 867, 872, 872, 1094, 1097, 1098, 1099, 1366, 1398, 1427, 1431, 1439, 1456, 1536, 1544], "ζ = 1/2": [63, 63, 83, 83, 122, 122, 140, 140, 143, 143, 154, 154, 177, 177, 179, 179, 185, 185, 217, 217, 226, 226, 260, 260, 276, 276, 293, 293, 332, 332, 345, 345, 359, 359, 426, 426, 676, 676, 680, 680, 721, 721, 721, 721, 866, 866, 872, 872, 1097, 1097, 1098, 1098, 1381, 1381, 1437, 1437, 1440, 1440, 1541, 1541]}, "(0, 0, ζ)": {"ζ = 0": [0, 0, 0, 95, 101, 120, 120, 133, 151, 156, 161, 176, 179, 183, 183, 187, 193, 204, 208, 223, 246, 246, 249, 265, 277, 283, 286, 292, 298, 307, 355, 356, 359, 378, 381, 445, 674, 676, 679, 684, 707, 719, 722, 733, 866, 867, 873, 878, 1094, 1097, 1098, 1101, 1361, 1377, 1408, 1422, 1425, 1463, 1534, 1584], "ζ = 1/4*": [63, 69, 99, 103, 118, 127, 133, 141, 144, 147, 168, 169, 171, 181, 195, 201, 202, 202, 207, 218, 224, 251, 253, 258, 260, 276, 277, 280, 289, 318, 326, 351, 362, 385, 391, 425, 668, 672, 673, 681, 712, 722, 728, 733, 866, 866, 872, 876, 1091, 1098, 1099, 1100, 1361, 1400, 1410, 1445, 1449, 1494, 1508, 1574], "ζ = 1/2": [96, 96, 126, 126, 131, 131, 141, 141, 141, 141, 159, 159, 179, 179, 191, 191, 210, 210, 223, 223, 229, 229, 243, 243, 251, 251, 271, 271, 302, 302, 353, 353, 376, 376, 394, 394, 666, 666, 673, 673, 721, 721, 732, 732, 866, 866, 873, 873, 1095, 1095, 1097, 1097, 1380, 1380, 1460, 1460, 1468, 1468, 1544, 1544]}}, "density_of_states": {"bin_width_cm-1": 100, "percent_of_modes": [5, 22, 20, 11, 2, 0, 7, 7, 7, 0, 7, 0, 0, 2, 8, 3]}, "mean_frequency_cm-1": 551, "mean_frequency_by_element_cm-1": {"Zn": 161, "C": 1013, "O": 528}, "debye_temperature_of_the_mean_frequency_K": 1058, "widest_gap_cm-1": 258, "branch_groups": [{"branches": 36, "range_cm-1": [0, 445], "kinetic_energy_percent": {"O": 60, "Zn": 33}}, {"branches": 4, "range_cm-1": [666, 684], "kinetic_energy_percent": {"O": 90}}, {"branches": 4, "range_cm-1": [707, 735], "kinetic_energy_percent": {"O": 93}}, {"branches": 4, "range_cm-1": [866, 886], "kinetic_energy_percent": {"C": 75, "O": 25}}, {"branches": 4, "range_cm-1": [1091, 1101], "kinetic_energy_percent": {"O": 100}}, {"branches": 8, "range_cm-1": [1359, 1584], "kinetic_energy_percent": {"C": 73, "O": 27}}], "zero_point_energy_meV_per_atom": 102.5, "vibrational_free_energy_meV_per_atom": {"50 K": 102, "100 K": 101, "200 K": 93, "298 K": 79, "600 K": 5, "1000 K": -143}, "vibrational_entropy_J_per_K_mol_atoms": {"50 K": 1.0, "100 K": 4.2, "200 K": 11.2, "298 K": 16.9, "600 K": 29.6, "1000 K": 40.9}, "isochoric_heat_capacity_J_per_K_mol_atoms": {"50 K": 2.5, "100 K": 7.3, "200 K": 12.7, "298 K": 15.7, "600 K": 20.7, "1000 K": 23.0}, "isochoric_specific_heat_at_298_K_J_per_g_K": 0.625, "mean_on_site_force_constant_N_per_m": {"Zn": 124, "C": 889, "O": 399}, "rms_displacement_along_one_axis_at_298_K_Å": {"Zn": 0.088, "C": 0.077, "O": 0.092}, "rms_displacement_along_one_axis_at_0_K_Å": {"Zn": 0.044, "C": 0.05, "O": 0.058}, "rms_displacement_by_axis_at_298_K_Å": {"Zn": {"a": 0.09, "b": 0.082, "c": 0.092}, "C": {"a": 0.08, "b": 0.075, "c": 0.077}, "O": {"a": 0.101, "b": 0.086, "c": 0.09}}}, "measured": ["Measured on ZnCO3 (smithsonite, R-3c): heat capacity 79.05 J/(mol K) (273 to 373 K, mean over range).", "Measured on ZnCO3 (smithsonite, R-3c): heat capacity 79.71 J/(mol K), or 15.94 J/(K·mol of atoms) (298 K).", "Measured on ZnCO3 (R-3c): heat capacity 79.7 J/(mol K) (298 K).", "Measured on ZnCO3 (R-3c): highest zone-centre phonon 1408 cm⁻¹ (powder, Raman).", "Measured on ZnCO3 (smithsonite, R-3c): standard entropy 82.4 J/(mol K) (298 K).", "Measured on ZnCO3 (R-3c): standard entropy 82.4 J/(mol K) (298.15 K).", "Measured on ZnCO3 (R-3c): standard entropy 82.4 J/(mol K), or 16.5 J/(K·mol of atoms) (298.15 K)."], "structure": {"cell": {"a": 5.877, "b": 7.531, "c": 4.361}, "sites": [["Zn", "4a", 0, 0, 0], ["C", "4c", 0.1334, 0.25, 0.4988], ["O", "4c", 0.0482, 0.25, 0.2294], ["O", "8d", 0.1818, 0.1021, 0.6326]], "relaxed_in": "r²SCAN", "starting_structure": "a calculated one from the Alexandria database"}, "ground_state": {"method": "r²SCAN", "program": "dft", "energy_above_hull_meV_per_atom": 49, "magnetic_order": "none"}, "notes_on_the_results": {"notes": ["The zone's boundary is listed only where a wave doubles the cell. The softest mode there has 63% of its kinetic energy on Zn and 31% on O, and moves the atoms mostly along a. Zn moves furthest.", "The remaining notes are on the crystal's structure and ground state.", "The crystal lies 49 meV per atom above another structure of this formula, a measured one (COD 9000099) in space group R-3c."]}, "run_times": {"this_property": ["r²SCAN single point, 21 runs (20 atoms, 64 k-points): 18 to 32 s each on 4 vCPUs (Intel Xeon), summing to 8.8 min.", "r²SCAN single point, 60 runs (40 atoms, 32 k-points): 9 to 29 s each on 16 vCPUs, summing to 19 min.", "r²SCAN DFPT permittivity and Born charges with their ground state (20 atoms, 48 k-points, further k-points of its own for the field's response): 19 s on 16 vCPUs (Intel Xeon).", "phonopy, phonon spectrum and thermal properties from given force constants (20 atoms): 6 s on 4 vCPUs (AMD EPYC).", "phonopy, phonon density of states from given force constants (20 atoms): 3 s on 4 vCPUs (AMD EPYC).", "phonopy, phonon dispersion from given force constants (20 atoms): 2 s on 4 vCPUs (AMD EPYC).", "Together these used 5.6 vCPU-hours."]}}